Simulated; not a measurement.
{"formula": "C10H10Br4MnN2", "space_group": "C2/c", "property": "altermagnetism and spin splitting", "method": {"name": "r²SCAN+rVV10", "program": "dft", "known_error": "Its classing of a given order agreed with a second analysis for all 137 antiferromagnets in our tests, so it is as sure as the calculated order and structure."}, "notes": ["These values belong to the calculated collinear order, which may well not be the real one, and another order would have others.", "The remaining notes are on the crystal's structure and ground state.", "Without a U, the gap in r²SCAN+rVV10 of a compound with moments on an open d shell can be several times too narrow.", "r²SCAN+rVV10 can choose the wrong magnetic order, or give one to a crystal that really has none."], "caution": "The crystal's structure or ground state is in some doubt; see the notes after the results.", "structure": {"cell": {"a": 15.831, "b": 13.103, "c": 7.006, "beta": 114.24}, "sites": [["N", "8f", 0.2242, 0.0831, 0.1352], ["H", "8f", 0.0481, 0.2415, 0.905], ["H", "8f", 0.0738, 0.0832, 0.3197], ["H", "8f", 0.2096, 0.2367, 0.1784], ["H", "8f", 0.2089, 0.4147, 0.7512], ["H", "8f", 0.2348, 0.0717, 0.5927], ["Mn", "4e", 0, 0.417, 0.25], ["C", "8f", 0.0472, 0.0798, 0.8332], ["C", "8f", 0.0861, 0.1705, 0.9368], ["C", "8f", 0.1, 0.0098, 0.3909], ["C", "8f", 0.1754, 0.17, 0.0894], ["C", "8f", 0.1892, 0.0061, 0.5421], ["Br", "8f", 0.1036, 0.4363, 0.0236], ["Br", "8f", 0.114, 0.2777, 0.4915]], "relaxed_in": "r²SCAN+rVV10", "starting_structure": "a measured one from the Crystallography Open Database"}, "values": {"is_altermagnet": false, "largest_spin_moment_within_a_sphere_μB": 4.48}, "ground_state": {"method": "r²SCAN+rVV10", "program": "dft", "energy_above_hull_meV_per_atom": 178, "magnetic_order": "antiferromagnetic", "kind_of_order_is_decided_in_this_method": false}, "notes_on_the_results": {"notes": ["In the calculated order, spins are opposed in all of the Mn–Mn pairs at 4.12 Å. The real crystal's pattern can be another.", "It isn't an altermagnet, since an inversion takes one spin's atoms to the other's, which makes the two spins' bands the same at every k-point. None of the orders that were searched is one.", "The remaining notes are on the crystal's structure and ground state.", "The magnetic order is undecided, since the lowest states are too close to rank with confidence.", "The gap depends on the order: in r²SCAN+rVV10 and on the same k-points, another state, with a net moment of 5.0 μB per formula unit, has a gap that is 0.08 eV narrower."]}}